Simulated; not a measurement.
{"formula": "Mg8Cu2Al4Si7", "space_group": "Pm", "property": "plasma frequency and Fermi velocity", "method": {"name": "r²SCAN", "program": "The DFT code and BoltzTraP2 26.3.1", "known_error": "In our tests on 28 metals, its plasma frequencies missed the measured ones by 13% in the median and were mostly too high, most of all in the magnets Fe and FeSn, at 1.7 and 2.6 times the measured."}, "notes": ["BoltzTraP2 interpolated the bands from 1170 irreducible k-points. The sums over the Fermi surface are at 300 K, without spin–orbit coupling. The plasma frequency is Drude's, unscreened. All electrons are taken to have one mean free path λ, which isn't calculated. Correlations that make electrons heavier are left out."], "structure": {"cell": {"a": 10.311, "b": 4.012, "c": 10.34, "beta": 119.82}, "sites": [["Mg", "1a", 0, 0, 0], ["Mg", "1a", 0.0552, 0, 0.6821], ["Mg", "1a", 0.1911, 0, 0.3949], ["Mg", "1a", 0.402, 0, 0.2026], ["Mg", "1a", 0.7169, 0, 0.5762], ["Mg", "1a", 0.8208, 0, 0.3464], ["Mg", "1b", 0.1978, 0.5, 0.9466], ["Mg", "1b", 0.9483, 0.5, 0.2025], ["Cu", "1a", 0.531, 0, 0.8494], ["Cu", "1b", 0.8661, 0.5, 0.5364], ["Al", "1b", 0.3553, 0.5, 0.6926], ["Al", "1b", 0.4441, 0.5, 0.4417], ["Al", "1b", 0.5323, 0.5, 0.0461], ["Al", "1b", 0.7111, 0.5, 0.8746], ["Si", "1a", 0.3422, 0, 0.91], ["Si", "1a", 0.4788, 0, 0.6052], ["Si", "1a", 0.766, 0, 0.0626], ["Si", "1b", 0.0738, 0.5, 0.499], ["Si", "1b", 0.2035, 0.5, 0.2019], ["Si", "1b", 0.6191, 0.5, 0.3334], ["Si", "1b", 0.8992, 0.5, 0.7802]], "relaxed_in": "r²SCAN", "starting_structure": "a calculated one from the Alexandria database"}, "values": {"plasma_frequency_eV": 3.21, "rms_fermi_velocity_1e5_m_per_s": 5.58, "resistivity_times_mean_free_path_1e-16_ohm_m2": 29.7, "lowest_plasma_frequency_eV": 1.62, "highest_plasma_frequency_eV": 4.92, "resistivity_times_mean_free_path_along_best_axis_1e-16_ohm_m2": 14.4, "resistivity_times_mean_free_path_along_worst_axis_1e-16_ohm_m2": 78.3}, "ground_state": {"method": "r²SCAN", "program": "dft", "energy_above_hull_meV_per_atom": 135, "magnetic_order": "none"}, "notes_on_the_results": {"notes": ["The plasma frequency is 4.92 eV along b, 2.04 at 9° from c and 1.62 at 9° from the normal to the bc plane, with a root mean square of 3.21. On their own k-mesh, these sums have 0.22 states per eV and atom at the Fermi level.", "The resistivity times λ is 14.4 × 10⁻¹⁶ Ω m² along b, 53.3 at 12° from c and 78.3 at 12° from the normal to the bc plane, with a harmonic mean of 29.7."]}, "run_times": {"this_property": ["r²SCAN single point with band energies, 8 runs (21 atoms, 128 k-points): from 39 s (bands at 65 k-points) to 93 s (bands at 320 k-points) on 16 vCPUs (Intel Xeon), summing to 9.5 min.", "BoltzTraP2, band interpolation and Boltzmann transport, 4 runs (21 atoms): from 3 s (10 bands, 65 irreducible k-points) to 13 s (12 bands, 1,170 irreducible k-points) on 4 vCPUs, summing to 23 s.", "Together these used 2.5 vCPU-hours."]}}